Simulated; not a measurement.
{"formula": "TlCo(SO4)2", "space_group": "C2/m", "property": "altermagnetism and spin splitting", "method": {"name": "r²SCAN+U (U = 2.3 eV on Co)", "program": "dft", "known_error": "Its classing of a given order agreed with a second analysis for all 137 antiferromagnets in our tests, so it is as sure as the calculated order and structure."}, "notes": ["These values belong to the calculated collinear order, which may well not be the real one, and another order would have others.", "In the calculated order, spins are opposed in half of the Co–Co pairs at 4.81 Å and in all at 5.19 Å. The real crystal's pattern can be another.", "The values leave out spin–orbit coupling.", "The remaining notes are on the crystal's structure and ground state.", "In our tests on oxides, the gap in r²SCAN with a U missed measured ones by 0.5 eV on average, and was about as often too wide as too narrow.", "r²SCAN+U can choose the wrong magnetic order, or give one to a crystal that really has none."], "caution": "The crystal's structure or ground state is in some doubt; see the notes after the results.", "values": {"is_altermagnet": false, "largest_spin_moment_within_a_sphere_μB": 3.06}, "structure": {"cell": {"a": 8.111, "b": 5.189, "c": 8.137, "beta": 96.26}, "sites": [["Tl", "2a", 0, 0, 0], ["Co", "2c", 0, 0, 0.5], ["S", "4i", 0.3758, 0, 0.6886], ["O", "4i", 0.2436, 0, 0.549], ["O", "4i", 0.3174, 0, 0.8508], ["O", "8j", 0.0173, 0.2678, 0.3273]], "relaxed_in": "r²SCAN+U (U = 2.3 eV on Co)", "starting_structure": "a calculated one from the Alexandria database"}, "ground_state": {"method": "r²SCAN+U", "program": "dft", "energy_above_hull_meV_per_atom": 39, "magnetic_order": "antiferromagnetic", "kind_of_order_is_decided_in_this_method": false}, "notes_on_the_results": {"notes": ["It isn't an altermagnet, since a translation takes one spin's atoms to the other's, which makes the two spins' bands the same at every k-point. None of the orders that were searched is one.", "The remaining notes are on the crystal's structure and ground state.", "In its magnetic order, a distortion shifts atoms by up to 0.01 Å, which is averaged out in the structure that is given."]}}